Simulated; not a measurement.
{"series": "Ions by the loss of X from Zr(AsH3)X4, in the gas", "what_changes": "the ligand X", "about": "These values are gathered from the members' own records, and the series may have further members that aren't given here. A pair of members is compared in the methods that have both. The methods disagree on it if two put it in opposite orders, each by more than any stated margin, and it's otherwise too close to tell if one is within that margin. Signs are counted likewise. A percentage is null where the mean size is within the margin. Agreement between methods doesn't show that they're right.", "quantities": [{"quantity": "the threshold at 0 K of dissociative attachment, with the electron on what is lost, in eV"}, {"quantity": "the threshold at 0 K of dissociative ionisation, in eV", "methods_and_checks": ["A threshold is the least energy that an electron has to bring for the parts at rest, with no barrier or resonance calculated, and a negative one means that the step gives out energy. Single points in PySCF, in a triple-zeta basis with diffuse functions (quadruple zeta for CCSD(T)), on ωB97X-D3(BJ) structures, with a shared spin–orbit shift and, unless the value is vertical, zero-point energy. A member may never have been made. Each ion has the lowest form that any start reached. Other isomers weren't searched for, and may lie lower. The check that follows covers only the members that are marked as within it. On 16 measured thresholds of dissociative ionisation (of halomethanes, three hydrides and three carbonyls), ωB97M-V is off by a mean of 0.25 eV (2.1%), which passes the limit of 3% that was set beforehand, as do its trends."], "members": [{"member": "e⁻ + ZrF4(AsH3) → ZrF3(AsH3)⁺ + F + 2 e⁻ (X = F)", "ωB97M-V": 12.97, "PBE0-D3(BJ)": 12.79, "r²SCAN-D4": 12.95, "B2GP-PLYP-D3(BJ)": 12.93, "CCSD(T)": 13.0}, {"member": "e⁻ + ZrCl4(AsH3) → ZrCl3(AsH3)⁺ + Cl + 2 e⁻ (X = Cl)", "ωB97M-V": 11.2, "PBE0-D3(BJ)": 11.13, "r²SCAN-D4": 11.19, "B2GP-PLYP-D3(BJ)": 11.17, "CCSD(T)": 11.16}], "agreement": {"margin": 0.05, "all methods": {"on_each_member's_sign": {"agree": 2, "disagree": 0}, "on_each_pair's_order": {"agree": 1, "disagree": 0}}, "PBE0-D3(BJ) against ωB97M-V": {"on_each_member's_sign": {"agree": 2, "disagree": 0}, "on_each_pair's_order": {"agree": 1, "disagree": 0}, "mean_difference": -0.125, "mean_absolute_difference_as_percent_of_the_mean_size": 1.0, "mean_absolute_difference_in_changes_between_members_as_percent_of_their_mean_size": 6.2}, "r²SCAN-D4 against ωB97M-V": {"on_each_member's_sign": {"agree": 2, "disagree": 0}, "on_each_pair's_order": {"agree": 1, "disagree": 0}, "mean_difference": -0.015, "mean_absolute_difference_as_percent_of_the_mean_size": 0.1, "mean_absolute_difference_in_changes_between_members_as_percent_of_their_mean_size": 0.6}, "B2GP-PLYP-D3(BJ) against ωB97M-V": {"on_each_member's_sign": {"agree": 2, "disagree": 0}, "on_each_pair's_order": {"agree": 1, "disagree": 0}, "mean_difference": -0.035, "mean_absolute_difference_as_percent_of_the_mean_size": 0.3, "mean_absolute_difference_in_changes_between_members_as_percent_of_their_mean_size": 0.6}, "CCSD(T) against ωB97M-V": {"on_each_member's_sign": {"agree": 2, "disagree": 0}, "on_each_pair's_order": {"agree": 1, "disagree": 0}, "mean_difference": -0.005, "mean_absolute_difference_as_percent_of_the_mean_size": 0.3, "mean_absolute_difference_in_changes_between_members_as_percent_of_their_mean_size": 4.0}}}, {"quantity": "the threshold at 0 K of dissociative attachment, with the electron on what remains, in eV"}]}